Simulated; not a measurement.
{"formula": "MgF2", "space_group": "P4_2/mnm", "property": "orbital make-up of the electronic states", "method": {"name": "r²SCAN, with Löwdin's projections of the states", "program": "our DFT code", "known_error": "In our tests on 61 crystals, our DFT code and VASP agreed within 0.05 eV on a centre and 1 point on a share nine times in ten, but another choice of orbitals often changes a share by 10 to 60% of itself, and typically moves a centre by 0.1 eV, or by 0.3 for an early metal's d and 0.7 for a metal's p."}, "notes": ["Our DFT code projects the states on free atoms' orbitals, made orthogonal by Löwdin's method, and our own script averages over energy, so counts and shares are approximate.", "A shell's centre is the mean energy of the middle 80% of its filled states, over all its element's atoms, and its marks are the means around their 10% and 90% points. Its count includes its share of the bonds, so a formally empty shell has one too.", "What a shell has below the lowest energy that is counted, as in the 2s bands of N, O and F, is left out, so its count can be short.", "Energies are from the valence-band top, and states are counted down to −12 eV. A shell may have gaps between its marks, so its centre is a mean and needn't be a level. Weight in a distant band can pull a mark far out, and the centre too.", "The shares of the highest filled and the lowest empty state are means over any states that are degenerate with them. Those within 0.3 eV can differ, since a flatter band nearby can outweigh that state.", "The remaining notes are on the crystal's structure and ground state.", "The gap of a halide in r²SCAN is typically 25 to 35% too narrow, by our tests."], "caution": "Some of these results are doubtful; see the notes after them.", "structure": {"cell": {"a": 4.622, "c": 3.046}, "sites": [["Mg", "2a", 0, 0, 0], ["F", "4f", 0.303, 0.303, 0]], "relaxed_in": "r²SCAN", "starting_structure": "a calculated one from the Materials Project"}, "values": {"filled_shells": {"F 2p": {"electrons_per_atom": 5.8, "centre_eV": -1.6, "lower_mark_eV": -3.1, "upper_mark_eV": -0.5}}, "shares_within_0.3_eV_of_the_valence_band_top_percent": {"F 2p": 100}, "shares_within_0.3_eV_of_the_conduction_band_bottom_percent": {"F 2p": 1, "the rest": 99}, "shares_of_the_highest_filled_state_percent": {"F 2p": 100}, "shares_of_the_lowest_empty_state_percent": {"the rest": 100}}, "ground_state": {"method": "r²SCAN", "program": "our DFT code", "energy_above_hull_meV_per_atom": 0, "magnetic_order": "none"}, "notes_on_the_results": {"notes": ["The rest of the states lies in shells that aren't named, such as most elements' outer s, or in no orbital, as between the atoms. At the conduction-band bottom it is so large that the named shells are a poor description. Most metals' empty p shells aren't projected on, so their neighbours' counts and shares take in part of that weight.", "The remaining notes are on the crystal's structure and ground state.", "The crystal's relaxation began in space group Pnnm with 6 atoms in the primitive cell, and ended within 0.03 Å of the higher symmetry of space group P4_2/mnm."]}, "run_times": {"this_property": ["Our DFT code, r²SCAN single point with density of states (6 atoms, 288 k-points, 2,592-point k-mesh for the density of states): 9 s on 4 vCPUs (AMD EPYC)."]}}